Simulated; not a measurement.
{"material": "TiFe₂ on ZnO(0001)", "family": "contacts to zinc oxide and gallium oxide", "design": {"semiconductor": "ZnO", "face": "(0001)", "contact": "TiFe2"}, "name": "TiFe₂ on ZnO(0001)", "semiconductor": "ZnO", "semiconductor_face": "(0001)", "contact": "TiFe2", "contact_structure": "relaxed from COD 1539904", "contact_space_group": "P6_3/mmc", "spin": "parallel moments", "terminating_element": null, "segregated_element": null, "method": "Periodic cells of alternating semiconductor and contact, each with two interfaces and its own orientation of the contact, which takes the strain. The learned potential PET-MAD chose each cell's endings and arrangement. Our DFT code then relaxed all but the semiconductor's middle in r²SCAN (PAW, 480 eV). A barrier joins r²SCAN's Fermi level to the bulk's HSE06 band edges through the electrostatic potential in that middle, with spin–orbit coupling in the valence edge. It is the named face's, and the interface energy is the mean of that face's and the opposite one's. The interface energy is against the bulk semiconductor and the strained contact, whose strain energy is the learned potential's, at the chemical potentials given, which are in the middle of any range that is left free, and against the pure element for any added atoms. That with no reservoir has each cell at the potentials that favour it least, of those that the two crystals allow. A relaxation has settled once its forces are under 0.12 eV/Å and the next step promises under 0.03 eV, or once they are under 0.35 eV/Å and two steps have gained under 0.03 eV.", "check_against_measurements": {"summary": "This method failed its comparison with measurements on such contacts. Against published electron barriers of 28 contacts on ZnO and β-Ga₂O₃, it was 0.57 eV off (root mean square), and 0.28 eV too low on average. The difference between two contacts was 0.75 eV off, which is worse than the 0.25 eV of predicting none, as it makes barriers vary with the metal far more than measured ones do. Compounds and interface energies are unchecked. That comparison came before the search was made to favour stoichiometric faces, and a rerun of most of its cases was still worse than predicting none. The calculated gaps of ZnO and β-Ga₂O₃ are only 2.50 and 4.19 eV, against a measured 3.35 (as quoted in Allen's thesis, University of Canterbury, 2008) and 4.88 (as quoted by Mock et al., Physical Review B 96, 245205, 2017), so hole barriers are probably too low. So these values are this method's, and aren't known to be a real contact's.", "properties": {}}, "notes": ["on this polar face the barrier is rough, as the potential's slope in the semiconductor's middle is followed in a straight line to the face", "every interface is clean and at 0 K; the search lets the outer 3 to 4 Å of each crystal mix, which for a reactive metal can take up most or all of the contact, as that may be only 11 Å thick", "the search is short and can miss the lowest arrangement, and the barriers have no image lowering or band bending", "the k-mesh is shifted to leave out the zone's centre, so states at a band's very edge aren't sampled; a negative barrier means that the Fermi level lies in the band, and its size is rough", "VASP supplied the band edges' small steps from the k-mesh to the true extrema, and the spin–orbit shift", "in choosing the cells, any more or less O than a stoichiometric face has was priced at whichever end of the semiconductor's range of chemical potentials favours it least", "the learned potential has no spin; in r²SCAN the moments were set parallel and no other order was tried, though the real crystal may be antiferromagnetic or nonmagnetic", "the search could add or remove outer atoms, so the element that meets the contact needn't be the one that usually ends this face"], "caution": "Some of these results are doubtful; see the notes after them.", "electron_barrier_eV": -0.95, "hole_barrier_eV": 3.45, "hse06_band_gap_eV": 2.5, "interface_energy_J_per_m2": -2.29, "interface_energy_with_no_reservoir_J_per_m2": -0.17, "values_are": "means over the cells", "cells_without_a_result": 0, "barrier_standard_error_eV": 0.27, "barrier_standard_error_is": "from the 0.27 eV by which such a contact's cells usually scatter", "chemical_potentials_against_the_elements_eV": {"Zn": -1.64, "O": -1.64, "Ti": -0.33, "Fe": -0.16}, "cells": [{"contact_face": "(0001)", "contact_strains_percent": [2.2, 2.2], "area_angstrom2": 63.6, "formula": "Fe51O65Ti32Zn56", "electron_barrier_eV": -0.95, "hole_barrier_eV": 3.45, "interface_energy_J_per_m2": -2.29, "rough_electron_barrier_at_the_opposite_face_eV": 0.16, "depth_of_the_deepest_atom_whose_bonding_differs_from_the_bulks_angstrom": 5.1, "k_mesh": [4, 4, 1], "largest_force_eV_per_angstrom": 0.772, "relaxation_settled": false, "thickest_mixed_layer_angstrom": 2.0, "contact_atoms": 83, "contact_atoms_over_3.6_angstrom_from_the_semiconductors": 46, "structure_from_the_learned_potential": {"lattice_angstrom": [[-1.619, 8.415, 0.0], [-6.478, -5.61, 0.0], [-1.669, -1.671, 39.176]], "species": ["Fe", "Fe", "Fe", "Fe", "Fe", "Fe", "Fe", "Fe", "Fe", "Ti", "Ti", "Ti", "Fe", "Fe", "Fe", "Ti", "Ti", "Ti", "O", "O", "O", "O", "O", "O", "Zn", "O", "O", "Zn", "Ti", "Zn", "Zn", "Zn", "Zn", "Zn", "O", "O", "O", "O", "O", "O", "O", "Zn", "Zn", "Zn", "Zn", "Zn", "Zn", "Zn", "O", "O", "O", "O", "O", "O", "O", "Zn", "Zn", "Zn", "Zn", "Zn", "Zn", "Zn", "O", "O", "O", "O", "O", "O", "O", "Zn", "Zn", "Zn", "Zn", "Zn", "Zn", "Zn", "O", "O", "O", "O", "O", "O", "O", "Zn", "Zn", "Zn", "Zn", "Zn", "Zn", "Zn", "O", "O", "O", "O", "O", "O", "O", "Zn", "Zn", "Zn", "Zn", "Zn", "Zn", "Zn", "O", "O", "O", "O", "O", "O", "O", "Zn", "Zn", "Zn", "Zn", "Zn", "Zn", "Zn", "Zn", "Zn", "Zn", "O", "O", "O", "O", "O", "Zn", "O", "Zn", "Zn", "Zn", "O", "Ti", "O", "O", "O", "O", "O", "O", "O", "Ti", "O", "Ti", "Ti", "Fe", "Fe", "Ti", "Ti", "Fe", "Ti", "Fe", "Fe", "Fe", "Fe", "Fe", "Fe", "Fe", "Fe", "Fe", "Ti", "Ti", "Ti", "Fe", "Fe", "Fe", "Ti", "Ti", "Ti", "Fe", "Fe", "Fe", "Fe", "Fe", "Fe", "Fe", "Fe", "Fe", "Ti", "Ti", "Ti", "Fe", "Fe", "Fe", "Ti", "Ti", "Ti", "Fe", "Fe", "Fe", "Fe", "Fe", "Fe", "Fe", "Fe", "Fe", "Ti", "Ti", "Ti", "Fe", "Fe", "Fe", "Ti", "Ti", "Ti"], "cartesian_positions_angstrom": [[-5.66, -3.593, -14.979], [-2.586, -0.771, -14.958], [-2.518, 5.618, -14.919], [-5.068, 5.219, -14.92], [-1.847, 1.417, -14.839], [-4.154, 0.97, -14.798], [-6.681, 0.593, -14.795], [-0.986, 3.908, -14.765], [-5.734, 2.94, -14.772], [-1.572, 8.231, -13.648], [-5.004, -1.108, -13.399], [-3.427, 3.169, -13.264], [-0.606, 2.314, -13.205], [-4.096, 6.139, -13.159], [-5.535, 1.553, -12.806], [-6.002, 4.358, -12.532], [-1.199, 5.823, -12.501], [-2.549, 0.366, -12.394], [-2.612, 7.167, -12.336], [-6.187, -4.624, -12.128], [-4.166, 4.484, -12.006], [-3.606, -1.168, -11.928], [-5.869, -0.182, -11.878], [-3.806, 1.775, -11.852], [-1.293, 3.506, -11.374], [-4.77, -3.264, -10.584], [-1.752, 0.628, -10.505], [-5.008, -1.242, -10.359], [-6.521, -4.048, -10.29], [-6.743, 1.745, -10.207], [-3.004, 2.312, -10.036], [-4.422, 5.034, -9.99], [-1.472, -1.24, -9.931], [-1.904, 5.061, -9.79], [-4.86, -0.962, -8.422], [-6.504, -3.797, -8.349], [-6.44, 1.854, -8.209], [-3.274, 1.885, -8.17], [-4.848, 4.674, -8.077], [-1.616, -0.916, -7.948], [-1.605, 4.695, -7.909], [-3.289, 0.003, -7.575], [-4.876, -2.803, -7.601], [-6.39, -0.006, -7.52], [-1.616, 2.776, -7.501], [-4.879, 2.81, -7.494], [-8.045, 2.771, -7.479], [-3.272, 5.624, -7.334], [-4.88, -2.794, -5.632], [-6.446, -0.004, -5.56], [-3.267, 0.006, -5.593], [-4.864, 2.804, -5.537], [0.026, 0.013, -5.535], [-1.61, 2.779, -5.551], [-3.248, 5.614, -5.405], [-6.463, -3.733, -4.889], [-1.594, 4.662, -4.905], [-4.845, -0.95, -4.895], [-6.47, 1.852, -4.888], [-1.633, -0.893, -4.904], [-3.246, 1.862, -4.901], [-4.9, 4.671, -4.894], [-6.478, -3.74, -2.929], [-1.619, 4.675, -2.929], [-4.858, -0.935, -2.929], [-6.478, 1.87, -2.929], [-1.619, -0.935, -2.929], [-3.239, 1.87, -2.929], [-4.858, 4.675, -2.929], [-4.858, -2.805, -2.296], [-6.478, 0.0, -2.296], [-3.239, 0.0, -2.296], [-4.858, 2.805, -2.296], [0.0, 0.0, -2.296], [-1.619, 2.805, -2.296], [-3.239, 5.61, -2.296], [-4.858, -2.805, -0.316], [-6.478, 0.0, -0.316], [-3.239, 0.0, -0.316], [-4.858, 2.805, -0.316], [0.0, 0.0, -0.316], [-1.619, 2.805, -0.316], [-3.239, 5.61, -0.316], [-6.478, -3.74, 0.316], [-1.619, 4.675, 0.316], [-4.858, -0.935, 0.316], [-6.478, 1.87, 0.316], [-1.619, -0.935, 0.316], [-3.239, 1.87, 0.316], [-4.858, 4.675, 0.316], [-6.478, -3.74, 2.296], [-1.619, 4.675, 2.296], [-4.858, -0.935, 2.296], [-6.478, 1.87, 2.296], [-1.619, -0.935, 2.296], [-3.239, 1.87, 2.296], [-4.858, 4.675, 2.296], [-4.858, -2.805, 2.929], [-6.478, 0.0, 2.929], [-3.239, 0.0, 2.929], [-4.858, 2.805, 2.929], [0.0, 0.0, 2.929], [-1.619, 2.805, 2.929], [-3.239, 5.61, 2.929], [-4.864, -2.807, 4.931], [-6.479, -0.008, 4.98], [-3.245, 0.039, 4.867], [-4.873, 2.783, 4.94], [0.019, -0.011, 4.908], [-1.592, 2.839, 4.962], [-3.262, 5.567, 4.915], [-6.445, -3.768, 5.53], [-1.64, 4.727, 5.538], [-4.826, -0.935, 5.483], [-6.477, 1.86, 5.59], [-1.619, -0.893, 5.571], [-3.245, 1.887, 5.571], [-4.889, 4.633, 5.552], [-4.297, 6.544, 7.473], [-6.266, 0.008, 8.264], [-0.459, -0.309, 7.784], [-5.128, 4.753, 7.588], [-4.637, -0.893, 7.557], [-6.652, 1.818, 7.614], [-1.53, 4.578, 7.806], [-6.603, -3.896, 7.583], [-1.863, 2.604, 7.588], [-1.586, -1.605, 9.012], [-5.393, 3.081, 8.527], [-5.16, -2.81, 8.348], [-3.493, 0.757, 7.809], [-3.921, 1.98, 9.289], [-2.3, 5.152, 9.492], [-5.191, -2.817, 10.328], [-6.036, 2.82, 10.491], [-1.55, 3.658, 10.541], [-8.044, 0.891, 10.644], [-3.845, 4.881, 10.589], [-5.787, -0.161, 10.247], [-3.402, -0.326, 10.732], [-4.717, 1.342, 10.85], [-0.818, 0.48, 10.821], [-6.883, -3.325, 11.271], [-1.873, -1.45, 11.051], [-5.598, 4.504, 11.549], [-7.124, -0.422, 11.631], [-7.354, 2.42, 11.835], [-4.801, -1.411, 11.678], [-2.418, 0.804, 11.935], [-2.952, 3.813, 12.046], [-5.408, -3.499, 13.409], [-6.07, 0.763, 13.407], [-5.279, 3.068, 13.42], [-3.837, 1.329, 13.499], [-4.547, 5.529, 13.421], [-6.9, -1.668, 13.493], [-2.163, 5.864, 13.462], [-1.28, 1.8, 13.634], [-2.035, -0.769, 13.587], [-4.522, -1.115, 14.695], [-7.738, 2.647, 14.73], [-2.882, 3.589, 14.82], [-7.204, -0.161, 15.272], [-2.388, 0.774, 15.323], [-5.571, 4.497, 15.259], [-6.624, -2.97, 15.767], [-3.428, 6.376, 15.742], [-5.079, 1.698, 15.741], [-4.261, -2.426, 17.059], [-7.503, 1.309, 17.067], [-2.651, 2.255, 17.105], [-3.513, -0.224, 17.088], [-6.737, 3.523, 17.068], [-1.872, 4.461, 17.087], [-5.806, -0.65, 17.073], [-0.94, 0.275, 17.09], [-4.2, 4.021, 17.071], [-6.681, -2.968, 18.46], [-3.437, 6.371, 18.448], [-5.058, 1.711, 18.453], [-7.206, -0.159, 18.889], [-2.368, 0.768, 18.894], [-5.606, 4.506, 18.875], [-4.518, -1.099, 19.322], [-7.765, 2.638, 19.323], [-2.896, 3.574, 19.344], [-1.238, 1.758, 20.703], [-4.474, 5.495, 20.67], [-6.097, 0.817, 20.712], [-6.943, -1.615, 20.709], [-2.091, -0.678, 20.687], [-5.319, 3.035, 20.686], [-5.41, -3.405, 20.682], [-2.149, 5.934, 20.697], [-3.788, 1.273, 20.71], [-4.54, -1.054, 22.035], [-7.77, 2.624, 22.03], [-2.899, 3.559, 22.069], [-7.209, -0.15, 22.529], [-2.379, 0.795, 22.525], [-5.61, 4.521, 22.46], [-6.693, -2.945, 22.972], [-3.459, 6.359, 22.875], [-5.066, 1.73, 23.04]]}, "structure_relaxed_in_r2scan": {"lattice_angstrom": [[-1.619, 8.415, 0.0], [-6.478, -5.61, 0.0], [-2.051, -1.673, 39.92]], "species": ["Fe", "Fe", "Fe", "Fe", "Fe", "Fe", "Fe", "Fe", "Fe", "Ti", "Ti", "Ti", "Fe", "Fe", "Fe", "Ti", "Ti", "Ti", "O", "O", "O", "O", "O", "O", "Zn", "O", "O", "Zn", "Ti", "Zn", "Zn", "Zn", "Zn", "Zn", "O", "O", "O", "O", "O", "O", "O", "Zn", "Zn", "Zn", "Zn", "Zn", "Zn", "Zn", "O", "O", "O", "O", "O", "O", "O", "Zn", "Zn", "Zn", "Zn", "Zn", "Zn", "Zn", "O", "O", "O", "O", "O", "O", "O", "Zn", "Zn", "Zn", "Zn", "Zn", "Zn", "Zn", "O", "O", "O", "O", "O", "O", "O", "Zn", "Zn", "Zn", "Zn", "Zn", "Zn", "Zn", "O", "O", "O", "O", "O", "O", "O", "Zn", "Zn", "Zn", "Zn", "Zn", "Zn", "Zn", "O", "O", "O", "O", "O", "O", "O", "Zn", "Zn", "Zn", "Zn", "Zn", "Zn", "Zn", "Zn", "Zn", "Zn", "O", "O", "O", "O", "O", "Zn", "O", "Zn", "Zn", "Zn", "O", "Ti", "O", "O", "O", "O", "O", "O", "O", "Ti", "O", "Ti", "Ti", "Fe", "Fe", "Ti", "Ti", "Fe", "Ti", "Fe", "Fe", "Fe", "Fe", "Fe", "Fe", "Fe", "Fe", "Fe", "Ti", "Ti", "Ti", "Fe", "Fe", "Fe", "Ti", "Ti", "Ti", "Fe", "Fe", "Fe", "Fe", "Fe", "Fe", "Fe", "Fe", "Fe", "Ti", "Ti", "Ti", "Fe", "Fe", "Fe", "Ti", "Ti", "Ti", "Fe", "Fe", "Fe", "Fe", "Fe", "Fe", "Fe", "Fe", "Fe", "Ti", "Ti", "Ti", "Fe", "Fe", "Fe", "Ti", "Ti", "Ti"], "cartesian_positions_angstrom": [[-5.594, -3.507, -15.184], [-2.427, -0.73, -15.131], [-2.416, 5.76, -15.164], [-4.849, 5.307, -15.158], [-1.658, 1.573, -15.07], [-4.023, 1.084, -15.087], [-6.501, 0.684, -15.097], [-0.788, 3.963, -15.096], [-5.666, 2.998, -15.026], [-1.612, 8.204, -13.77], [-4.765, -1.155, -13.571], [-3.244, 3.439, -13.473], [-0.426, 2.496, -13.239], [-3.778, 6.23, -13.129], [-5.295, 1.579, -13.024], [-5.985, 4.452, -12.733], [-0.999, 5.562, -12.836], [-2.576, 0.608, -12.468], [-2.164, 6.987, -12.36], [-6.106, -4.617, -12.238], [-4.175, 4.569, -12.162], [-3.426, -1.026, -12.034], [-5.717, -0.135, -12.063], [-3.703, 2.015, -11.968], [-1.307, 3.513, -11.321], [-4.723, -3.204, -10.66], [-1.721, 0.668, -10.626], [-4.985, -1.197, -10.468], [-6.429, -4.078, -10.346], [-6.949, 1.636, -9.955], [-2.984, 2.4, -9.997], [-4.416, 5.036, -10.052], [-1.511, -1.181, -9.953], [-1.932, 5.098, -9.783], [-4.878, -0.953, -8.477], [-6.492, -3.805, -8.382], [-6.442, 1.848, -8.03], [-3.27, 1.871, -8.161], [-4.85, 4.682, -8.093], [-1.632, -0.894, -7.946], [-1.622, 4.682, -7.87], [-3.322, -0.009, -7.589], [-4.878, -2.794, -7.65], [-6.4, -0.044, -7.503], [-1.605, 2.763, -7.514], [-4.856, 2.835, -7.482], [-8.071, 2.796, -7.451], [-3.286, 5.638, -7.349], [-4.884, -2.794, -5.655], [-6.453, -0.022, -5.529], [-3.279, 0.001, -5.591], [-4.855, 2.813, -5.51], [0.015, 0.017, -5.502], [-1.611, 2.768, -5.551], [-3.257, 5.619, -5.409], [-6.459, -3.725, -4.893], [-1.611, 4.655, -4.916], [-4.849, -0.959, -4.897], [-6.467, 1.848, -4.904], [-1.643, -0.892, -4.908], [-3.246, 1.857, -4.906], [-4.908, 4.682, -4.901], [-6.478, -3.74, -2.929], [-1.619, 4.675, -2.929], [-4.858, -0.935, -2.929], [-6.478, 1.87, -2.929], [-1.619, -0.935, -2.929], [-3.239, 1.87, -2.929], [-4.858, 4.675, -2.929], [-4.858, -2.805, -2.296], [-6.478, 0.0, -2.296], [-3.239, 0.0, -2.296], [-4.858, 2.805, -2.296], [0.0, 0.0, -2.296], [-1.619, 2.805, -2.296], [-3.239, 5.61, -2.296], [-4.858, -2.805, -0.316], [-6.478, 0.0, -0.316], [-3.239, 0.0, -0.316], [-4.858, 2.805, -0.316], [0.0, 0.0, -0.316], [-1.619, 2.805, -0.316], [-3.239, 5.61, -0.316], [-6.478, -3.74, 0.316], [-1.619, 4.675, 0.316], [-4.858, -0.935, 0.316], [-6.478, 1.87, 0.316], [-1.619, -0.935, 0.316], [-3.239, 1.87, 0.316], [-4.858, 4.675, 0.316], [-6.478, -3.74, 2.296], [-1.619, 4.675, 2.296], [-4.858, -0.935, 2.296], [-6.478, 1.87, 2.296], [-1.619, -0.935, 2.296], [-3.239, 1.87, 2.296], [-4.858, 4.675, 2.296], [-4.858, -2.805, 2.929], [-6.478, 0.0, 2.929], [-3.239, 0.0, 2.929], [-4.858, 2.805, 2.929], [0.0, 0.0, 2.929], [-1.619, 2.805, 2.929], [-3.239, 5.61, 2.929], [-4.84, -2.831, 4.894], [-6.408, 0.035, 4.908], [-3.124, -0.027, 4.942], [-4.761, 2.791, 4.937], [0.035, -0.092, 4.903], [-1.608, 2.796, 4.962], [-3.216, 5.55, 4.9], [-6.43, -3.83, 5.395], [-1.565, 4.726, 5.431], [-4.784, -0.943, 5.411], [-6.405, 1.907, 5.563], [-1.522, -1.037, 5.638], [-3.224, 1.788, 5.619], [-4.826, 4.666, 5.56], [-4.719, 6.872, 8.098], [-6.245, 0.145, 8.082], [0.023, -0.034, 8.364], [-5.104, 4.95, 7.494], [-4.756, -0.917, 7.427], [-6.359, 1.986, 7.551], [-1.382, 4.645, 7.463], [-6.612, -3.955, 7.402], [-1.777, 2.69, 7.531], [-1.278, -1.363, 7.643], [-5.179, 3.3, 8.485], [-5.308, -2.745, 8.082], [-3.435, 1.093, 8.293], [-3.885, 2.222, 9.875], [-2.499, 5.356, 8.879], [-5.334, -2.497, 10.032], [-6.535, 3.079, 10.082], [-1.69, 3.905, 10.004], [-8.514, 1.203, 10.079], [-4.067, 4.932, 9.97], [-5.879, 0.165, 10.034], [-3.332, -0.693, 9.941], [-5.404, 1.761, 11.016], [-0.937, 1.005, 10.068], [-6.995, -2.927, 10.902], [-2.155, -1.828, 11.049], [-5.816, 4.632, 11.147], [-7.488, -0.108, 11.179], [-8.059, 2.708, 11.519], [-4.837, -1.004, 11.379], [-2.668, 0.89, 11.085], [-3.201, 3.624, 11.431], [-5.627, -3.365, 13.148], [-6.407, 0.862, 13.193], [-5.589, 3.178, 13.172], [-3.984, 1.334, 13.141], [-4.803, 5.544, 13.197], [-7.219, -1.514, 13.176], [-2.383, 5.999, 13.204], [-1.55, 1.802, 13.161], [-2.362, -0.541, 13.195], [-4.802, -1.005, 14.555], [-8.036, 2.728, 14.579], [-3.178, 3.663, 14.556], [-7.477, -0.076, 15.125], [-2.627, 0.856, 15.127], [-5.873, 4.592, 15.119], [-6.958, -2.89, 15.54], [-3.719, 6.456, 15.555], [-5.321, 1.795, 15.54], [-4.501, -2.388, 17.044], [-7.739, 1.349, 17.048], [-2.881, 2.288, 17.049], [-3.718, -0.104, 17.06], [-6.95, 3.627, 17.054], [-2.096, 4.567, 17.051], [-6.097, -0.563, 17.045], [-1.237, 0.379, 17.049], [-4.479, 4.115, 17.036], [-6.925, -2.889, 18.519], [-3.684, 6.462, 18.52], [-5.305, 1.774, 18.512], [-7.455, -0.091, 18.989], [-2.593, 0.851, 18.992], [-5.834, 4.585, 18.978], [-4.763, -1.022, 19.456], [-7.997, 2.718, 19.447], [-3.149, 3.651, 19.444], [-1.494, 1.8, 20.937], [-4.728, 5.541, 20.908], [-6.348, 0.86, 20.928], [-7.172, -1.512, 20.936], [-2.31, -0.576, 20.925], [-5.55, 3.151, 20.916], [-5.588, -3.347, 20.914], [-2.338, 6.0, 20.93], [-3.968, 1.318, 20.931], [-4.755, -1.043, 22.411], [-7.956, 2.711, 22.398], [-3.128, 3.644, 22.402], [-7.441, -0.067, 22.882], [-2.603, 0.85, 22.875], [-5.825, 4.596, 22.829], [-6.92, -2.896, 23.349], [-3.662, 6.469, 23.292], [-5.282, 1.747, 23.388]]}}], "notes_on_the_results": {"notes": ["in cell 1 one or more of the contact's atoms have at least four O neighbours, as in their oxide, which the mixed layer's thickness can miss; the barrier is that of this reacted interface", "in cell 1 the two interfaces together hold much more O than the semiconductor's formula gives, as the search could add and remove atoms; a real contact with less O to draw on could have another barrier", "the relaxation of cell 1 stopped before it had settled, so those values aren't a fully relaxed interface's", "at electron barriers under 0.37 eV the Fermi level is inside r²SCAN's own conduction band, whose electrons may hold the barrier up", "in its cell the two crystals have mixed, so the interface isn't abrupt: the barrier there is that of the mixed layer found, and not of the contact's own crystal and face, and the interface energy includes the heat of that reaction, as far as this thin cell and short search let it go", "the search could add or remove atoms at the chemical potentials given, as if from a reservoir, and the interface energy includes what that gained; had the two crystals been their only source, with pure elements left over, the same cells would give −0.17 J/m², or less if those elements reacted in turn", "the learned potential has this contact's own cell up to 4% from r²SCAN's, so its choice of cells, and the strain energy that the interface energy rests on, are less sure"]}, "run_times": ["structure search with the learned potential PET-MAD (204 atoms): 946 s on 16 vCPUs (AMD EPYC).", "r²SCAN relaxation in our DFT code (204 atoms): 4,596 s on 16 vCPUs (Intel Xeon).", "r²SCAN single point in our DFT code (204 atoms): 6,904 s on 60 vCPUs (Intel Xeon)."]}